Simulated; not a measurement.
{"formula": "MgZn3W4O16", "space_group": "P2", "property": "electronic permittivity and Born charges", "method": {"name": "HSE06 perturbation theory, with the ions held, on the structure from r²SCAN", "program": "dft", "known_error": "In our tests of HSE06 on 19 crystals without moments, the electronic permittivity was typically 2% from the measured one, and at worst 35% too low."}, "notes": ["The indices and the reflectance, at normal incidence, hold well below the gap and above the vibrations, and the polarisability is by Clausius and Mossotti's relation. A single permittivity is a mean over directions, and the single index and the reflectance follow from the mean electronic permittivity. The principal indices are listed lowest first, and the birefringence is their spread.", "Tensors have x along a and y in the plane of a and b, and a Born tensor is that of the atom at its site's listed position, with a row for each direction of the field. An element's sites are numbered in the structure's order.", "The structure's stability wasn't tested in HSE06.", "The values leave out spin–orbit coupling.", "The remaining notes are on the crystal's structure and ground state.", "In a wide-gap oxide of Ti, V, Nb, Ta, Mo or W, the gap in r²SCAN is typically 0 to 15% below the measured edge of absorption, by our tests."], "values": {"electronic_permittivity": 4.37, "refractive_index": 2.09, "principal_refractive_indices": [2.044, 2.045, 2.182], "birefringence": 0.138, "reflectance_below_the_gap": 0.125, "electronic_polarisability_Å3_per_formula_unit": 33.2, "electronic_permittivity_tensor": [[4.58, 0, -0.27], [0, 4.18, 0], [-0.27, 0, 4.36]], "born_charges_e": [{"site": "Mg", "mean": 2.66, "tensor": [[2.77, 0, 0.36], [0, 2.48, 0], [0.36, 0, 2.71]]}, {"site": "Zn1", "mean": 2.88, "tensor": [[3.04, 0, 0.34], [0, 2.63, 0], [0.38, 0, 2.97]]}, {"site": "Zn2", "mean": 2.89, "tensor": [[3.05, 0.01, 0.35], [0.01, 2.62, -0.01], [0.41, -0.02, 2.99]]}, {"site": "W1", "mean": 6.08, "tensor": [[6.75, 0, -1.21], [0, 5.92, 0], [-1.01, 0, 5.57]]}, {"site": "W2", "mean": 6.04, "tensor": [[6.22, 0, -1.16], [0, 5.81, 0], [-1.18, 0, 6.1]]}, {"site": "W3", "mean": 6.16, "tensor": [[6.64, 0.04, -1.07], [0.08, 5.77, 0.03], [-1.33, -0.05, 6.08]]}, {"site": "O1", "mean": -2.14, "tensor": [[-3.04, 1.17, -0.39], [1.34, -2.15, 0.39], [-0.24, 0.39, -1.21]]}, {"site": "O2", "mean": -2.26, "tensor": [[-1.86, -0.93, 0.85], [-0.73, -1.94, 0.46], [0.67, 0.47, -2.99]]}, {"site": "O3", "mean": -2.3, "tensor": [[-1.8, -0.9, 0.79], [-0.69, -1.91, 0.3], [0.65, 0.41, -3.2]]}, {"site": "O4", "mean": -2.2, "tensor": [[-3.07, 1.23, -0.4], [1.47, -2.32, 0.49], [-0.28, 0.47, -1.22]]}, {"site": "O5", "mean": -2.09, "tensor": [[-2.69, -1.14, -0.41], [-1.4, -2.32, -0.5], [-0.3, -0.48, -1.26]]}, {"site": "O6", "mean": -2.35, "tensor": [[-1.78, 0.88, 0.75], [0.72, -1.93, -0.29], [0.68, -0.39, -3.35]]}, {"site": "O7", "mean": -2.35, "tensor": [[-1.8, 0.89, 0.77], [0.72, -1.94, -0.31], [0.67, -0.41, -3.3]]}, {"site": "O8", "mean": -2.19, "tensor": [[-3.04, -1.2, -0.39], [-1.46, -2.31, -0.5], [-0.21, -0.45, -1.22]]}]}, "structure": {"cell": {"a": 6.757, "b": 5.714, "c": 6.815, "beta": 92.84}, "sites": [["Mg", "1a", 0, 0.0008, 0], ["Zn", "1d", 0.5, 0.0108, 0.5], ["Zn", "2e", 0.2513, 0.6512, 0.7499], ["W", "1b", 0, 0.1482, 0.5], ["W", "1c", 0.5, 0.1477, 0], ["W", "2e", 0.2488, 0.5138, 0.2502], ["O", "2e", 0.0456, 0.7092, 0.1969], ["O", "2e", 0.0491, 0.2247, 0.2353], ["O", "2e", 0.2012, 0.4382, 0.5156], ["O", "2e", 0.2047, 0.9552, 0.5519], ["O", "2e", 0.2957, 0.9554, 0.9484], ["O", "2e", 0.2981, 0.4375, 0.985], ["O", "2e", 0.4517, 0.2255, 0.2651], ["O", "2e", 0.4536, 0.7066, 0.3018]], "relaxed_in": "r²SCAN", "starting_structure": "a guess, made by putting other elements into another crystal's structure, and relaxing or resizing it with learned potentials"}, "ground_state": {"method": "r²SCAN", "program": "dft", "energy_above_hull_meV_per_atom": 0, "magnetic_order": "none"}, "run_times": {"this_property": ["HSE06 single point (24 atoms, 12 k-points): 23 s on 16 vCPUs (AMD EPYC).", "HSE06 DFPT permittivity and Born charges with their ground state (24 atoms, 12 k-points, further k-points of its own for the field's response): 81 s on 16 vCPUs (AMD EPYC).", "Together these used 28 vCPU-minutes."]}}